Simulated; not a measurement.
{"formula": "SrYMg2", "space_group": "P4/mmm", "property": "relaxed structure and formation energy", "method": {"name": "r²SCAN", "program": "dft", "known_error": "On alloys and other crystals with few anions or none in our tests, it missed measured formation enthalpies by 0.05 eV per atom and volumes by 1.5% on average. Its competing phases and elements may have used any of our builds. Put on one zero, their energies agreed within 0.13 meV per atom in nine of ten, but about one magnetic run in fifty ended in another state."}, "notes": ["A learned potential took the relaxation's first steps, and DFT finished it. No distortion of lower symmetry was looked for, except any that an order of spins or orbitals brings, so the crystal may be unstable against one.", "The hull is built from a list of measured and predicted phases of these elements, in the same method. Most of those were relaxed by a learned potential and then loosely by DFT, which in a few left the potential's cell as it was.", "In our tests the cohesive energies of 22 transition metals missed by 0.4 eV per atom on average, and a compound carries its elements' errors in proportion.", "The states at the Fermi level are averaged over about 0.1 eV.", "The formation energy is relative to fcc Sr (ferromagnetic in r²SCAN, unlike the real metal; the moments lower that metal by about 8 meV per Sr atom), hcp Y (ferromagnetic in r²SCAN, unlike the real metal; the moments lower that metal by about 40 meV per Y atom) and hcp Mg.", "Our list of phases has no other structure of this formula, so none was compared."], "values": {"formation_energy_eV_per_atom": -0.026, "energy_above_hull_meV_per_atom": 71, "cohesive_energy_eV_per_atom": 2.36, "band_gap_eV": 0.0, "states_at_fermi_level_per_eV_per_atom": 0.75, "unenhanced_sommerfeld_coefficient_mJ_per_K2_per_mol_of_atoms": 1.78, "density_g_per_cm3": 2.96, "volume_Å3_per_atom": 31.56, "magnetic_order": "none", "dimensions_of_bonding": 3, "is_polar": false, "nearest_neighbours_Å": {"Sr–Mg": 3.45, "Y–Mg": 3.45}, "neighbours": {"Sr": "8 Mg at 3.45 Å, 2 Sr at 3.88 Å and 4 Y at 4.03 Å", "Y": "8 Mg at 3.45 Å, 2 Y at 3.88 Å and 4 Sr at 4.03 Å", "Mg": "4 Sr at 3.45 Å and 4 Y at 3.45 Å"}, "shortest_distances_of_other_pairs_Å": {"Mg–Mg": 3.88}, "lowest_mixture_of_other_formulas": [{"formula": "YMg", "space_group": "Pm-3m", "share_of_atoms": 0.5, "formation_energy_eV_per_atom": -0.112, "structure_is_from": "the Materials Project"}, {"formula": "SrMg2", "space_group": "P6_3/mmc", "share_of_atoms": 0.375, "formation_energy_eV_per_atom": -0.111, "structure_is_from": "the Materials Project"}, {"formula": "Sr", "share_of_atoms": 0.125}], "energy_above_that_mixture_meV_per_atom": 71}, "structure": {"cell": {"a": 5.705, "c": 3.879}, "sites": [["Sr", "1a", 0, 0, 0], ["Y", "1c", 0.5, 0.5, 0], ["Mg", "2e", 0, 0.5, 0.5]], "relaxed_in": "r²SCAN", "before_relaxation": {"source": "a calculated one from the Alexandria database", "space_group": "P4/mmm", "cell": {"a": 5.689, "c": 3.879}, "sites": [["Sr", "1a", 0, 0, 0], ["Y", "1c", 0.5, 0.5, 0], ["Mg", "2e", 0, 0.5, 0.5]]}}, "notes_on_the_results": {"notes": ["No lower state came from starting with parallel or opposed spins. The first, coarse run had moments, which died in the relaxation."]}, "run_times": {"relaxation_and_ground_state": ["The learned potential PET-MAD, first guess at the structure, which DFT may not use (4 atoms): 18 s on 4 vCPUs (AMD EPYC).", "r²SCAN single point, 10 runs: from 7 s (4 atoms, 384 k-points, light settings) to 25 s (8 atoms, 180 k-points, spin-polarised, light settings) on 4 vCPUs (Intel Xeon), summing to 2.4 min.", "r²SCAN relaxation, 2 runs (4 atoms, 300 k-points, spin-polarised, 4 steps): 24 to 29 s each on 4 vCPUs (Intel Xeon).", "r²SCAN relaxation (4 atoms, 1,764 k-points, 5 steps): 12 s on 16 vCPUs (Intel Xeon).", "r²SCAN single point with band energies (4 atoms, 350 k-points, bands at 165 k-points): 16 s on 4 vCPUs (Intel Xeon).", "Together these used 19 vCPU-minutes."]}}